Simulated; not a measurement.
{"formula": "BaMg2CoH8", "space_group": "P-3m1", "property": "orbital make-up of the electronic states", "method": {"name": "r²SCAN, with Löwdin's projections of the states", "program": "our DFT code", "known_error": "In our tests on 61 crystals, our DFT code and VASP agreed within 0.05 eV on a centre and 1 point on a share nine times in ten, but another choice of orbitals often changes a share by 10 to 60% of itself, and typically moves a centre by 0.1 eV, or by 0.3 for an early metal's d and 0.7 for a metal's p."}, "notes": ["Our DFT code projects the states on free atoms' orbitals, made orthogonal by Löwdin's method, and our own script averages over energy, so counts and shares are approximate.", "A shell's centre is the mean energy of the middle 80% of its filled states, over all its element's atoms, and its marks are the means around their 10% and 90% points. Its count includes its share of the bonds, so a formally empty shell has one too.", "Energies are from the Fermi level, and states are counted down to −12 eV, or −17 for Ba 5p. A shell may have gaps between its marks, so its centre is a mean and needn't be a level. Weight in a distant band can pull a mark far out, and the centre too.", "Densities of states are of both spins, and are converged to about 5%, except beside narrow peaks and in dips. Those at the Fermi level are averaged over about 0.1 eV, so beside a steep edge they take in its tail.", "The rest of the states lies in shells that aren't named, such as most elements' outer s, or in no orbital, as between the atoms. Most metals' empty p shells aren't projected on, so their neighbours' counts and shares take in part of that weight.", "The empty d shell of Ba is projected on for the shares, and not for the counts.", "The d shell of Ba is wide enough to take in part of the neighbours' states, so its weight at the Fermi level can be too high.", "These states are calculated without spin–orbit coupling, which would split Ba 5p."], "structure": {"cell": {"a": 4.482, "c": 7.049}, "sites": [["Ba", "1a", 0, 0, 0], ["Mg", "2d", "1/3", "2/3", 0.382], ["Co", "1b", 0, 0, 0.5], ["H", "2d", "1/3", "2/3", 0.1159], ["H", "6i", 0.1603, 0.8397, 0.6321]], "relaxed_in": "r²SCAN", "starting_structure": "a calculated one, made by putting other elements into a structure from the Materials Project or the Crystallography Open Database and relaxing it with the learned potential PET-OMat"}, "values": {"filled_shells": {"Ba 5p": {"electrons_per_atom": 6.0, "centre_eV": -14.34, "lower_mark_eV": -14.5, "upper_mark_eV": -13.5}, "Co 3d": {"electrons_per_atom": 8.1, "centre_eV": -3.76, "lower_mark_eV": -6.2, "upper_mark_eV": -2.6}, "H 1s": {"electrons_per_atom": 1.5, "centre_eV": -5.7, "lower_mark_eV": -8.7, "upper_mark_eV": -3.9}}, "states_at_the_fermi_level_per_eV_per_atom": 0.14, "mean_states_per_eV_per_atom_in_ranges_from_the_fermi_level": {"−1.5 to 0 eV": 0.056, "−0.3 to 0 eV": 0.15, "0 to 0.3 eV": 0.14, "0 to 1.5 eV": 0.17}, "shares_at_the_fermi_level_percent": {"Co 3d": 41, "H 1s": 27, "Ba 5d": 23, "the rest": 9}, "states_at_the_fermi_level_per_eV_per_atom_of_its_element": {"Ba 5d": 0.38, "Co 3d": 0.7, "H 1s": 0.057}}, "ground_state": {"method": "r²SCAN", "program": "our DFT code", "energy_above_hull_meV_per_atom": 0, "magnetic_order": "none"}, "notes_on_the_results": {"notes": ["Within 1.5 eV of the Fermi level the density of states, per eV and atom and averaged over about 0.1 eV, is highest (0.23) at +1.15 eV. Unaveraged, it is under 0.002, as in a gap or a very light band, from about −2.97 to −0.82 eV.", "The remaining notes are on the crystal's structure and ground state.", "The ground state's Fermi level lies about 0.8 eV above a gap of about 2.1 eV, with 1 electron between them for every 12 atoms."]}, "run_times": {"this_property": ["Our DFT code, r²SCAN single point with density of states, 2 runs (12 atoms, 405 k-points, 2,890-point k-mesh for the density of states): 7 to 11 s each on 16 vCPUs.", "Of these, the runs added for the analysis of the shells (methods run: r²SCAN) used 2.9 vCPU-minutes.", "Of these, the runs added for the analysis of the Fermi level (methods run: r²SCAN) used 1.9 vCPU-minutes.", "A calculation may also rest on runs that weren't added for it."]}}